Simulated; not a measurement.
{"series": "Wet etching by H₂O₂, as an oxidant, with 4 further water molecules: M(OH)₂ with two M′H₃ groups, one of which leaves", "what_changes": "the elements M and M′", "about": "These values are gathered from the members' own records, and the series may have further members that aren't given here. A pair of members is compared in the methods that have both. The methods disagree on it if two put it in opposite orders, each by more than any stated margin, and it's otherwise too close to tell if one is within that margin. Signs are counted likewise. A percentage is null where the mean size is within the margin. Agreement between methods doesn't show that they're right.", "quantities": [{"quantity": "the free-energy barrier at 25 °C, in kJ/mol, as the largest rise from the separate reactants, their complex or an intermediate", "methods_and_checks": ["Each cluster is a free molecule, whose name gives the bond that breaks after a dash, or as atoms 1 and 2 of its SMILES, and one step's rate isn't a film's etch rate. The functionals' values are def2-TZVPD single points by PySCF 2.15.1, in SMD water unless another continuum is named, on B3LYP-D4's structures, which a learned potential proposed, and with B3LYP-D4's vibrations. Any CCSD(T) is Psi4 1.11's DLPNO, with MP2's correction to the basis limit and ωB97M-V's solvation. The separate reactants are the cluster alone, and the etchant with its waters, each at 1 mol/L but for water, which is pure. Every method's barrier is along the path whose top is the lowest found by ωB97M-V, though it may start from a minimum beside that path, and every method's highest free energy is on that same path, which needn't be the lowest by the other methods. These calculations missed their check against measurements. ωB97M-V's barriers are 13 kJ/mol (17%) off on average for molecules in water, and order 49 of 53 clearly different pairs rightly, but its differences are about as far off as the measured ones are large. Against films' etch rates it's 27 kJ/mol (30%) off for Si, Ge and their compounds, and 44 (54%) too low for metals' oxides. It orders only 24 of 35 clear pairs of films rightly, and wrongly makes nitride faster than silica in dilute HF, and Ge slower than Si in H₂O₂.", "In our oxidations by peroxides, ωB97M-V is on average 14 kJ/mol (about 12% of the barrier) above CCSD(T) at 100 highest saddles whose O–O is over 1.7 Å, by up to 49, but on average level with it at 292 shorter ones. So a barrier with a long O–O is probably too high, and its choice between two mechanisms with unlike O–O lengths is unreliable.", "The products' complex is the lowest oxidised form that was found, which may lie further steps beyond the last saddle."], "members": [{"member": "Si(SiH₃)(OH)₂–SiH₃", "note": "Oxidation in several steps.", "ωB97M-V": 89.3, "PBE0-D3(BJ)": 75.5, "r²SCAN-D4": 58.9, "LC-ωPBE-D3(BJ)": 108.8, "ωB97M-V in C-PCM": 94.7}, {"member": "Si(GeH₃)(OH)₂–GeH₃", "note": "Oxidation in several steps.", "ωB97M-V": 84.4, "PBE0-D3(BJ)": 64.8, "r²SCAN-D4": 52.3, "LC-ωPBE-D3(BJ)": 99.9, "ωB97M-V in C-PCM": 83.3}, {"member": "Ge(SiH₃)(OH)₂–SiH₃", "note": "Oxidation in several steps.", "ωB97M-V": 92.8, "PBE0-D3(BJ)": 80.3, "r²SCAN-D4": 61.6, "LC-ωPBE-D3(BJ)": 123.0, "ωB97M-V in C-PCM": 94.9}], "agreement": {"margin": 4.0, "all methods": {"on_each_member's_sign": {"agree": 3, "disagree": 0}, "on_each_pair's_order": {"agree": 2, "disagree": 0, "too_close_to_tell": 1}}, "PBE0-D3(BJ) against ωB97M-V": {"on_each_member's_sign": {"agree": 3, "disagree": 0}, "on_each_pair's_order": {"agree": 2, "disagree": 0, "too_close_to_tell": 1}, "mean_difference": -15.3, "mean_absolute_difference_as_percent_of_the_mean_size": 17.2, "mean_absolute_difference_in_changes_between_members_as_percent_of_their_mean_size": 84.5}, "r²SCAN-D4 against ωB97M-V": {"on_each_member's_sign": {"agree": 3, "disagree": 0}, "on_each_pair's_order": {"agree": 2, "disagree": 0, "too_close_to_tell": 1}, "mean_difference": -31.2, "mean_absolute_difference_as_percent_of_the_mean_size": 35.2, "mean_absolute_difference_in_changes_between_members_as_percent_of_their_mean_size": 20.2}, "LC-ωPBE-D3(BJ) against ωB97M-V": {"on_each_member's_sign": {"agree": 3, "disagree": 0}, "on_each_pair's_order": {"agree": 2, "disagree": 0, "too_close_to_tell": 1}, "mean_difference": 21.7, "mean_absolute_difference_as_percent_of_the_mean_size": 24.5, "mean_absolute_difference_in_changes_between_members_as_percent_of_their_mean_size": 175.0}, "ωB97M-V in C-PCM against ωB97M-V": {"on_each_member's_sign": {"agree": 3, "disagree": 0}, "on_each_pair's_order": {"agree": 2, "disagree": 0, "too_close_to_tell": 1}, "mean_difference": 2.13, "mean_absolute_difference_as_percent_of_the_mean_size": 3.2, "mean_absolute_difference_in_changes_between_members_as_percent_of_their_mean_size": 77.4}}}, {"quantity": "the path's highest free energy above the separate reactants at 25 °C, in kJ/mol", "methods_and_checks": ["Each cluster is a free molecule, whose name gives the bond that breaks after a dash, or as atoms 1 and 2 of its SMILES, and one step's rate isn't a film's etch rate. The functionals' values are def2-TZVPD single points by PySCF 2.15.1, in SMD water unless another continuum is named, on B3LYP-D4's structures, which a learned potential proposed, and with B3LYP-D4's vibrations. Any CCSD(T) is Psi4 1.11's DLPNO, with MP2's correction to the basis limit and ωB97M-V's solvation. The separate reactants are the cluster alone, and the etchant with its waters, each at 1 mol/L but for water, which is pure. Every method's barrier is along the path whose top is the lowest found by ωB97M-V, though it may start from a minimum beside that path, and every method's highest free energy is on that same path, which needn't be the lowest by the other methods. These calculations missed their check against measurements. ωB97M-V's barriers are 13 kJ/mol (17%) off on average for molecules in water, and order 49 of 53 clearly different pairs rightly, but its differences are about as far off as the measured ones are large. Against films' etch rates it's 27 kJ/mol (30%) off for Si, Ge and their compounds, and 44 (54%) too low for metals' oxides. It orders only 24 of 35 clear pairs of films rightly, and wrongly makes nitride faster than silica in dilute HF, and Ge slower than Si in H₂O₂.", "In our oxidations by peroxides, ωB97M-V is on average 14 kJ/mol (about 12% of the barrier) above CCSD(T) at 100 highest saddles whose O–O is over 1.7 Å, by up to 49, but on average level with it at 292 shorter ones. So a barrier with a long O–O is probably too high, and its choice between two mechanisms with unlike O–O lengths is unreliable.", "The products' complex is the lowest oxidised form that was found, which may lie further steps beyond the last saddle."], "members": [{"member": "Si(SiH₃)(OH)₂–SiH₃", "ωB97M-V": 89.3, "PBE0-D3(BJ)": 75.5, "r²SCAN-D4": 58.9, "LC-ωPBE-D3(BJ)": 108.8, "ωB97M-V in C-PCM": 94.7}, {"member": "Si(GeH₃)(OH)₂–GeH₃", "ωB97M-V": 84.4, "PBE0-D3(BJ)": 64.8, "r²SCAN-D4": 52.3, "LC-ωPBE-D3(BJ)": 99.9, "ωB97M-V in C-PCM": 83.3}, {"member": "Ge(SiH₃)(OH)₂–SiH₃", "ωB97M-V": 92.8, "PBE0-D3(BJ)": 80.3, "r²SCAN-D4": 61.6, "LC-ωPBE-D3(BJ)": 123.0, "ωB97M-V in C-PCM": 94.9}], "agreement": {"margin": 4.0, "all methods": {"on_each_member's_sign": {"agree": 3, "disagree": 0}, "on_each_pair's_order": {"agree": 2, "disagree": 0, "too_close_to_tell": 1}}, "PBE0-D3(BJ) against ωB97M-V": {"on_each_member's_sign": {"agree": 3, "disagree": 0}, "on_each_pair's_order": {"agree": 2, "disagree": 0, "too_close_to_tell": 1}, "mean_difference": -15.3, "mean_absolute_difference_as_percent_of_the_mean_size": 17.2, "mean_absolute_difference_in_changes_between_members_as_percent_of_their_mean_size": 84.5}, "r²SCAN-D4 against ωB97M-V": {"on_each_member's_sign": {"agree": 3, "disagree": 0}, "on_each_pair's_order": {"agree": 2, "disagree": 0, "too_close_to_tell": 1}, "mean_difference": -31.2, "mean_absolute_difference_as_percent_of_the_mean_size": 35.2, "mean_absolute_difference_in_changes_between_members_as_percent_of_their_mean_size": 20.2}, "LC-ωPBE-D3(BJ) against ωB97M-V": {"on_each_member's_sign": {"agree": 3, "disagree": 0}, "on_each_pair's_order": {"agree": 2, "disagree": 0, "too_close_to_tell": 1}, "mean_difference": 21.7, "mean_absolute_difference_as_percent_of_the_mean_size": 24.5, "mean_absolute_difference_in_changes_between_members_as_percent_of_their_mean_size": 175.0}, "ωB97M-V in C-PCM against ωB97M-V": {"on_each_member's_sign": {"agree": 3, "disagree": 0}, "on_each_pair's_order": {"agree": 2, "disagree": 0, "too_close_to_tell": 1}, "mean_difference": 2.13, "mean_absolute_difference_as_percent_of_the_mean_size": 3.2, "mean_absolute_difference_in_changes_between_members_as_percent_of_their_mean_size": 77.4}}}, {"quantity": "the free energy of the whole reaction with the neutral reagent, between separate molecules with no explicit water at 25 °C, in kJ/mol", "methods_and_checks": ["Each cluster is a free molecule, whose name gives the bond that breaks after a dash, or as atoms 1 and 2 of its SMILES, and one step's rate isn't a film's etch rate. The functionals' values are def2-TZVPD single points by PySCF 2.15.1, in SMD water unless another continuum is named, on B3LYP-D4's structures, which a learned potential proposed, and with B3LYP-D4's vibrations. Any CCSD(T) is Psi4 1.11's DLPNO, with MP2's correction to the basis limit and ωB97M-V's solvation. The separate reactants are the cluster alone, and the etchant with its waters, each at 1 mol/L but for water, which is pure.", "Against eight measured equilibria, ωB97M-V's net reactions are 28 kJ/mol (109%) too favourable for the four in which HF replaces a borate's OH, and 6 (47%) off on average for the rest."], "members": [{"member": "Si(SiH₃)(OH)₂–SiH₃", "ωB97M-V": -546.1, "PBE0-D3(BJ)": -519.1, "r²SCAN-D4": -534.9, "LC-ωPBE-D3(BJ)": -534.3, "CCSD(T)": -556.0, "ωB97M-V in C-PCM": -548.6}, {"member": "Si(GeH₃)(OH)₂–GeH₃", "ωB97M-V": -470.1, "PBE0-D3(BJ)": -449.2, "r²SCAN-D4": -461.9, "LC-ωPBE-D3(BJ)": -463.4, "CCSD(T)": -476.9, "ωB97M-V in C-PCM": -467.3}, {"member": "Ge(SiH₃)(OH)₂–SiH₃", "ωB97M-V": -456.6, "PBE0-D3(BJ)": -434.8, "r²SCAN-D4": -448.8, "LC-ωPBE-D3(BJ)": -449.6, "CCSD(T)": -465.3, "ωB97M-V in C-PCM": -457.1}], "agreement": {"margin": 4.0, "all methods": {"on_each_member's_sign": {"agree": 3, "disagree": 0}, "on_each_pair's_order": {"agree": 3, "disagree": 0}}, "PBE0-D3(BJ) against ωB97M-V": {"on_each_member's_sign": {"agree": 3, "disagree": 0}, "on_each_pair's_order": {"agree": 3, "disagree": 0}, "mean_difference": 23.2, "mean_absolute_difference_as_percent_of_the_mean_size": 4.7, "mean_absolute_difference_in_changes_between_members_as_percent_of_their_mean_size": 6.8}, "r²SCAN-D4 against ωB97M-V": {"on_each_member's_sign": {"agree": 3, "disagree": 0}, "on_each_pair's_order": {"agree": 3, "disagree": 0}, "mean_difference": 9.07, "mean_absolute_difference_as_percent_of_the_mean_size": 1.8, "mean_absolute_difference_in_changes_between_members_as_percent_of_their_mean_size": 3.8}, "LC-ωPBE-D3(BJ) against ωB97M-V": {"on_each_member's_sign": {"agree": 3, "disagree": 0}, "on_each_pair's_order": {"agree": 3, "disagree": 0}, "mean_difference": 8.5, "mean_absolute_difference_as_percent_of_the_mean_size": 1.7, "mean_absolute_difference_in_changes_between_members_as_percent_of_their_mean_size": 5.7}, "CCSD(T) against ωB97M-V": {"on_each_member's_sign": {"agree": 3, "disagree": 0}, "on_each_pair's_order": {"agree": 3, "disagree": 0}, "mean_difference": -8.47, "mean_absolute_difference_as_percent_of_the_mean_size": 1.7, "mean_absolute_difference_in_changes_between_members_as_percent_of_their_mean_size": 3.5}, "ωB97M-V in C-PCM against ωB97M-V": {"on_each_member's_sign": {"agree": 3, "disagree": 0}, "on_each_pair's_order": {"agree": 3, "disagree": 0}, "mean_difference": -0.0667, "mean_absolute_difference_as_percent_of_the_mean_size": 0.4, "mean_absolute_difference_in_changes_between_members_as_percent_of_their_mean_size": 5.9}}}]}